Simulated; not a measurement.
{"formula": "VO", "space_group": "Pmmn", "property": "quasiparticle band gap", "method": {"name": "G₀W₀ from r²SCAN, without phonons or spin–orbit coupling, but for the values that name the coupling", "program": "VASP 6.6.1", "known_error": "In our tests on 16 magnetic insulators of 3d metals, G₀W₀ from r²SCAN missed the measured gap, mostly an optical one, by 0.35 eV on average and by 1.1 at worst, and was usually too narrow."}, "notes": ["The d orbitals of V are filled as in the ground state, but neither r²SCAN nor G₀W₀ has a U.", "Whether the gap is direct is judged in the zone of the magnetic cell, which is twice as large as the crystal's primitive cell and folds its bands.", "VASP gives the quasiparticle levels, in the ground state's magnetic order, and our own scripts extrapolate them in k-points and basis and interpolate them between k-points.", "The remaining notes are on the crystal's structure and ground state.", "A non-collinear magnetic order, of which none was calculated, may be lower.", "r²SCAN+U can choose the wrong magnetic order, or give one to a crystal that really has none."], "caution": "Some of these results are doubtful; see the notes after them.", "structure": {"origin_choice": 2, "cell": {"a": 3.149, "b": 4.299, "c": 2.958}, "sites": [["V", "2a", 0.25, 0.25, 0.2146], ["O", "2b", 0.25, 0.75, 0.2818]], "relaxed_in": "r²SCAN+U (U = 1 eV on V)", "starting_structure": "a calculated one from the Materials Project"}, "values": {"band_gap_eV": 2.34, "gap_type": "indirect", "least_direct_gap_eV": 2.69, "numerical_error_eV": 0.09, "band_gap_with_spin_orbit_eV": 2.34, "band_gap_in_r²SCAN_eV": 1.55, "quasiparticle_weight_at_valence_top": 0.69, "quasiparticle_weight_at_conduction_bottom": 0.78}, "ground_state": {"method": "r²SCAN+U", "program": "our DFT code", "energy_above_hull_meV_per_atom": 0, "band_gap_eV": 2.28, "magnetic_order": "antiferromagnetic"}, "notes_on_the_results": {"notes": ["By their charge within the atoms' spheres, the states at the top are 84% V d, and those at the bottom 20% O s and 13% V s. At the bottom, most of the charge lies between the spheres. At the k-points that were calculated, the lowest empty level with 35% or more of its charge in d orbitals lies 0.12 eV above the bottom. It has 61% in them, with most on V. In r²SCAN a d level is the lowest. In these runs r²SCAN's own gap is 1.55 eV, and these two states lie 2.02 eV apart in it. The electrons' permittivity ε∞, in the RPA on r²SCAN's orbitals, is 7.0 on the finest mesh, and 7.7 on the one before. The quasiparticles' weights Z are 0.69 at the top and 0.78 at the bottom.", "Convergence: meshes of 8 and 16 k-points, with the screening and the empty bands cut off at 100 eV, put the two edge states 2.17 eV apart. Extrapolating the mesh changes that by −0.02 eV, and extrapolating the basis by +0.19 eV. These steps are numerical, and only their sum is G₀W₀'s gap. The basis's effect was found on a coarse mesh, with cutoffs of up to 400 eV, and carried to these states by a fit on their orbitals. The gap's numerical error is about ±0.09 eV, mostly from the basis.", "With spin–orbit coupling and the spins along c, the gap is 2.34 eV and the lowest empty d level lies 0.12 eV above the bottom. The shifts are those of like states in PBEsol+U, at the edges' k-points and others near them in energy. They are found in a fixed potential, so any reordering of the d orbitals is left out. Self-consistent r²SCAN+U was tried first, but didn't finish, or didn't reach this state or find its like levels.", "The remaining notes are on the crystal's structure and ground state.", "The crystal's relaxation began in space group C2/m with 4 atoms in the primitive cell, and ended within 0.03 Å of the higher symmetry of space group Pmmn.", "The lowest calculated mixture of competing phases rests on the fitted energy of V, with which that metal's compounds are usually off by 0.1 eV for each of its atoms, and seldom by over 0.3. Alloys and other metal-rich compounds of V are left out in r²SCAN+U, and one of them might lower the mixture."]}, "run_times": {"this_property": ["Our DFT code, r²SCAN+U single point with band energies (8 atoms, 480 k-points, bands at 2 k-points, spin-polarised): 14 s on 4 vCPUs (AMD EPYC)."]}}